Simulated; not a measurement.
{"formula": "C12H8N2O5", "space_group": "C2/c", "property": "effective masses", "method": {"name": "r²SCAN+rVV10 without spin–orbit coupling or phonons, as the bare bands' conductivity masses, averaged over each edge's carriers at 300 K", "program": "The DFT code and BoltzTraP2 26.3.1"}, "notes": ["A carrier's mass is the harmonic mean over directions.", "The distance to the next band is the least at one k-point, among the states within 0.1 eV of the edge.", "The remaining notes are on the crystal's structure and ground state.", "In a crystal of molecules, the gap in r²SCAN+rVV10 was typically 35 to 45% narrower than by G₀W₀ in our tests."], "values": {"electron_mass_mₑ": 3.6, "electron_masses_by_direction_mₑ": {"along c": 1.6, "normal to the bc plane": 6.8, "along b": 21}, "electron_density_of_states_mass_mₑ": 5.2, "effective_density_of_conduction_states_at_300_K_per_cm3": 3e+20, "conduction_bottom_at": "Γ", "distance_to_the_next_conduction_band_eV": 0.0, "hole_mass_mₑ": 3.1, "hole_masses_by_direction_mₑ": {"normal to the ab plane": 1.2, "along a": 11, "along b": 14}, "hole_density_of_states_mass_mₑ": 3.9, "effective_density_of_valence_states_at_300_K_per_cm3": 1.9e+20, "valence_top_at": "Γ", "distance_to_the_next_valence_band_eV": 0.29}, "structure": {"cell": {"a": 12.288, "b": 9.175, "c": 9.514, "beta": 92.59}, "sites": [["C", "8f", 0.0088, 0.2482, 0.0894], ["C", "8f", 0.0317, 0.3143, 0.5322], ["C", "8f", 0.0407, 0.1208, 0.3653], ["C", "8f", 0.1202, 0.2521, 0.6064], ["C", "8f", 0.1282, 0.0573, 0.4411], ["C", "8f", 0.1683, 0.1232, 0.5635], ["H", "8f", 0.0057, 0.4112, 0.9274], ["H", "8f", 0.079, 0.293, 0.1471], ["H", "8f", 0.1639, 0.0427, 0.9035], ["H", "8f", 0.2369, 0.077, 0.6237], ["O", "4e", 0, 0.0461, 0.25], ["O", "8f", 0.1333, 0.4529, 0.7505], ["O", "8f", 0.2306, 0.2636, 0.8088], ["N", "8f", 0.1641, 0.3271, 0.7299]], "relaxed_in": "r²SCAN+rVV10", "starting_structure": "a measured one from the Crystallography Open Database"}, "ground_state": {"method": "r²SCAN+rVV10", "program": "dft", "energy_above_hull_meV_per_atom": 482, "magnetic_order": "none"}, "notes_on_the_results": {"on_the_method": {"known_error": "We have no test on crystals of molecules or on bands as narrow as its electrons' and holes', whose masses depend strongly on the functional, and whose real carriers often hop as small polarons."}}, "run_times": {"this_property": ["r²SCAN+rVV10 single point with band energies, 5 runs (54 atoms, 18 k-points): from 10 s (bands at 39 k-points) to 1.7 min (bands at 320 k-points) on 16 vCPUs, summing to 4.8 min.", "BoltzTraP2, band interpolation and Boltzmann transport (54 atoms, 6 bands, 363 irreducible k-points): 4 s on 4 vCPUs (AMD EPYC).", "Together these used 76 vCPU-minutes."]}}